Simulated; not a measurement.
{"formula": "Sr8ZnAl2", "space_group": "C2/m", "property": "magnetic moments under pressure", "method": {"name": "r²SCAN, from cells of slightly less and more volume with the shape and atoms relaxed, at 0 K", "program": "dft", "known_error": "In our tests of r²SCAN on three strongly magnetic metals, the net moment's fall with pressure was within 12% of the measured one in two of them, but three times too small in YFe₂, and in 29 crystals whose d ln m/d ln V was 1 or more, another meta-GGA found no magnetic order in half, and typically differed by a factor of two in the rest."}, "notes": ["The remaining notes are on the crystal's structure and ground state.", "r²SCAN can give a metal moments that are too large, or that the real one lacks, and can choose the wrong order."], "caution": "The crystal's structure or ground state is in some doubt; see the notes after the results.", "structure": {"cell": {"a": 20.416, "b": 5.697, "c": 7.969, "beta": 108.66}, "sites": [["Sr", "4i", 0.0974, 0, 0.4419], ["Sr", "4i", 0.1654, 0, 0.9587], ["Sr", "4i", 0.2939, 0, 0.6915], ["Sr", "4i", 0.4698, 0, 0.2088], ["Zn", "2a", 0, 0, 0], ["Al", "4i", 0.3176, 0, 0.2969]], "relaxed_in": "r²SCAN", "starting_structure": "a calculated one from the Alexandria database"}, "values": {"log_moment_slope_with_log_volume": 1.21, "hydrostatic_bulk_modulus_GPa": 17.8}, "ground_state": {"method": "r²SCAN", "program": "dft", "energy_above_hull_meV_per_atom": 35, "magnetic_order": "antiferromagnetic", "kind_of_order_is_decided_in_this_method": false}, "notes_on_the_results": {"notes": ["With 2% less and more volume (steps of 0.02 in ln V), and the shape and atoms relaxed, in the same magnetic order, the pressure changes by +0.37 and −0.34 GPa, which is a bulk modulus of 17.8 GPa. Each 1% of volume changes a by 0.46%, b by 0.17% and c by 0.31%, and the angles too.", "The integral of the spin density's size, which is 0.16 μB per atom, changes by −2.25% when squeezed and by +2.60% when stretched, so d ln m/d ln V is 1.21.", "The remaining notes are on the crystal's structure and ground state.", "The magnetic order is undecided, since the lowest states are too close to rank with confidence."]}, "run_times": {"this_property": ["r²SCAN relaxation in a fixed cell, 9 runs (22 atoms, 100 k-points, spin-polarised): from 81 s (2 steps) to 4.5 min (3 steps) on 16 vCPUs, summing to 25 min."]}}